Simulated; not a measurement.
{"formula": "Fe2B7", "space_group": "Pbam", "property": "magnetic moments under pressure", "method": {"name": "r²SCAN, from cells of slightly less and more volume with the shape and atoms relaxed, at 0 K", "program": "dft", "known_error": "In our tests of r²SCAN on three strongly magnetic metals, the net moment's fall with pressure was within 12% of the measured one in two of them, but three times too small in YFe₂, and in 29 crystals whose d ln m/d ln V was 1 or more, another meta-GGA found no magnetic order in half, and typically differed by a factor of two in the rest."}, "notes": ["The remaining notes are on the crystal's structure and ground state.", "The measured crystal that matches it was made under high pressure, and may be only metastable at normal pressure.", "r²SCAN puts the magnetic metals Cr, Fe and Co too low in energy beside many of their compounds, so one that has been made can seem unstable, most of all where that element is among its competing phases.", "r²SCAN can give a metal moments that are too large, or that the real one lacks, and can choose the wrong order."], "caution": "The crystal's structure or ground state is in some doubt; see the notes after the results.", "values": {"log_moment_slope_with_log_volume": 2.76, "hydrostatic_bulk_modulus_GPa": 261}, "structure": {"cell": {"a": 10.579, "b": 16.985, "c": 2.867}, "sites": [["Fe", "4g", 0.0319, 0.2216, 0], ["Fe", "4g", 0.11, 0.9667, 0], ["Fe", "4h", 0.1784, 0.6215, 0.5], ["Fe", "4h", 0.2336, 0.3843, 0.5], ["B", "4g", 0.0573, 0.5537, 0], ["B", "4g", 0.1004, 0.4451, 0], ["B", "4g", 0.1383, 0.838, 0], ["B", "4g", 0.1444, 0.7195, 0], ["B", "4g", 0.2078, 0.1792, 0], ["B", "4g", 0.2125, 0.2884, 0], ["B", "4g", 0.2116, 0.5223, 0], ["B", "4h", 0.0254, 0.3992, 0.5], ["B", "4h", 0.0375, 0.0478, 0.5], ["B", "4h", 0.0445, 0.7008, 0.5], ["B", "4h", 0.0533, 0.8685, 0.5], ["B", "4h", 0.1082, 0.302, 0.5], ["B", "4h", 0.124, 0.1404, 0.5], ["B", "4h", 0.194, 0.0367, 0.5]], "relaxed_in": "r²SCAN", "starting_structure": "a measured one from the Crystallography Open Database"}, "ground_state": {"method": "r²SCAN", "program": "dft", "energy_above_hull_meV_per_atom": 15, "magnetic_order": "antiferromagnetic", "kind_of_order_is_decided_in_this_method": false}, "notes_on_the_results": {"notes": ["With 2% less and more volume (steps of 0.02 in ln V), and the shape and atoms relaxed, in the same magnetic order, the pressure changes by +5.45 and −5.00 GPa, which is a bulk modulus of 261 GPa. Each 1% of volume changes a by 0.20%, b by 0.41% and c by 0.38%.", "The integral of the spin density's size, which is 0.27 μB per atom, changes by −5.32% when squeezed and by +5.72% when stretched, so d ln m/d ln V is 2.76.", "The remaining notes are on the crystal's structure and ground state.", "The magnetic order is undecided, since the lowest states are too close to rank with confidence.", "Against the structure on which the magnetic orders were first compared, the lowest one's relaxation shifts atoms by up to 0.10 Å."]}, "run_times": {"this_property": ["r²SCAN relaxation in a fixed cell, 6 runs (72 atoms, 216 k-points, spin-polarised): from 4.3 min (3 steps) to 8.9 min (6 steps) on 16 vCPUs (AMD EPYC), summing to 39 min."]}}